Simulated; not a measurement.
{"film": "amorphous In–Ga–Zn oxide (In:Ga:Zn = 3:1:2)", "defect": "one added O", "series": "Added O atoms in amorphous In–Ga–Zn oxide (In:Ga:Zn = 3:1:2), from site to site", "method": "Plane-wave PAW DFT in our DFT code, at the one k-point (¼, ¼, ¼) and at the film's own fixed lattice. r²SCAN found the structures, with the middle of a smooth cutoff at 330 eV in the searches and then at 540 eV. HSE06, DD-PBE0 and HISS are single points at those structures, at 510 eV. DD-PBE0 has 1/ε∞ = 0.26 of exact exchange, by the film's calculated ε∞, and HISS is a double range-separated hybrid. An even number of electrons was relaxed without spin, and then tested for a lower magnetic state in r²SCAN, but in the hybrids only at a peroxide's saddles with a narrow gap. \"HSE06, relaxed\" is no single point, but has each structure converged again in HSE06. At each charge DFT relaxed starting structures about the site. Where a first round of those gave a form of the wanted sort, with an even number of electrons, a learned potential proposed more. The lowest form of that sort was taken, which needn't be the lowest in the cell. Where hops were searched, it then settled, step by step, into any lower minimum that it reaches with its charge kept, either over less than 0.2 eV or, if that minimum is no hop away, by a way no higher than its lowest hop. The film wasn't annealed about it. At −2 the added O is an oxide ion like the rest, and is taken to be the one that is left over when all O are matched to the perfect film's sites by the least movement. At 0 two O are bonded, as a peroxide. The first starts lay within about 3.5 Å of the chosen O, and were followed wherever they relaxed to. The charge −1, which has one hole within 4.2 Å of the added O, was searched from their forms. A single hole counts as trapped if two atoms have at least 0.45 of its spin in r²SCAN, by Hirshfeld's moments. r²SCAN tends to spread a hole, and to distort the film too little about it. It may find none where a hybrid would, and the hybrids' single points may bind one too weakly. That, or a missed form, would make the correlation energy U too low. So a hole was also relaxed in HSE06 directly, with the metals pushed back from one O near the defect, and the spin set there. It began from r²SCAN's lowest minimum, or from the form with no hole, and r²SCAN's starts may include its result. In \"HSE06, relaxed\", levels and comparisons between sites take the lower of the two forms, unless that hole went over 4.2 Å away. Where it's over 0.1 eV the lower, those comparisons leave out the other methods' values that involve this charge, as a film's means always do. They leave out those values in every method where HSE06's hole didn't stay at the defect, and r²SCAN's lies over 0.2 eV above one that spread or went elsewhere. A formation energy has the Fermi level at the same method's conduction edge, counts O from ½O₂ at rest, and has Kumagai and Oba's correction for a charge's images. A level (q/q′) is the Fermi level at which those charges' lowest forms tie. Unless they say otherwise, levels are counted from the same method's conduction edge in the perfect cell, with its atoms at rest, so a positive one is in the band. The valence edge is that cell's highest filled level, and a level under it means that the holes would rather be in the band. Two charges' forms may lie at different places, and what is calculated from both then includes the energy of that move. The edges are from a 2×2×2 mesh through Γ. Electrons that spread over more than a quarter of the atoms are the band's, and give no value. Atoms' charges and spins, lengths and harmonic wavenumbers are r²SCAN's, the last with all but the defect's own atoms held. A free energy adds the ideal gases, those atoms' modes and an O₂'s spin states, less the chosen O's three modes for each O of the film that those atoms include or replace, and no other change in the film's vibrations or edges. To see whether the glass itself had relaxed, each of r²SCAN's forms was undone and relaxed, which can miss a gain. A form one hop away wasn't, and may include one. It's the end of a hop that was recorded, and others may end lower. In, Ga and Zn count as bonded to O, F or N within 2.65, 2.35 and 2.5 Å, and to Cl within 0.35 more. Two anions are bonded within 2.1 Å, or 2.3 with Cl. A metal's count of O leaves out an added O₂. Its bond to O is broken or made if it passes that length by 0.15 Å on both sides. Coordinates are in Å from the middle of the defect's anions, or from the O that has most of a lone hole, as are a form's distances to the chosen site and to other forms. The film's change leaves out any atom that is added or taken out, with its bonds.", "film's_making": "The film is modelled by 7 cubic, periodic and stoichiometric cells of 168 atoms, with no surface and no hydrogen of their own. A learned potential cooled each from a melt, at 10 K/ps from 1,900 to 700 K, at no pressure. 1 more of this film's cells was dropped for beginning to crystallise. r²SCAN relaxed the cells to zero pressure, though a cube keeps a shear stress of about 1 GPa, and aged them: it put a vacancy (neutral, and +2) or a proton at each O, or a hydride beside each metal atom, relaxed, undid that and relaxed again, and kept any form that was over 0.04 eV lower with no O–O or metal–metal bond. A wider search can still find lower ones. A sputtered or ALD film isn't made so, and its structure may differ.", "known_errors": "At 30 sites of ten such defects in three compositions, r²SCAN's search was repeated with up to twice the starts and other random shakes. Of their 55 forms, 51 kept their energy within 0.05 eV. The other four differed by 0.3 to 0.5 eV (20 to 35% of r²SCAN's mean gap), two each way, so a search can miss a lower form. In cells four times as large, relaxed again in r²SCAN at the lower cutoff and with no new search, 55 formation energies moved by 0.13 eV, and 39 levels by 0.12 (root mean squares; both about 9% of that gap). Those of charged added O, of two holes and of two trapped electrons moved by up to 0.5. At the same structures, 16 r²SCAN levels differed in VASP by 0.04 eV, and 47 formation energies by 0.08 (root mean squares; 3 and 6% of that gap). From each method's conduction edge, 27 two-electron levels of added O, and of N, F or Cl in an O's place, lay on average 0.60 eV higher in r²SCAN than in the RPA with G₀W₀'s edge, and 0.42 higher in HSE06 (20 and 14% of G₀W₀'s gap). DD-PBE0's and HISS's differed from the RPA's by 2 and 4% of it (root mean squares).", "lab_check": "No energy or level of this defect in an amorphous film was compared with a measurement, so those and their trends with composition are unchecked. We found no sound measured energy of a peroxide of In, Ga or Zn. In crystals, the enthalpies of making Li₂O₂, SrO₂ and BaO₂ from their metals' oxides and O₂ were compared with measured ones, at 298 K and with r²SCAN's harmonic modes. HSE06's were too high by 0.29 eV for each added O (a root mean square; 49% of their size), which misses our bar of 0.2 eV, DD-PBE0's by 49%, HISS's by 41% and r²SCAN's by 27%. HSE06's changes between metals were off by 17% of the measured changes, within our bar of 50%. HSE06's gap of amorphous InGaZnO₄ is 21% under measured ones, and DD-PBE0's and HISS's are 8 to 9% over.", "cell": {"atoms": "In36 Ga12 Zn24 O96", "side_Å": 12.93, "film's_density_g/cm³": 6.19}, "site": "cell 4, site 73, an O that was chosen at random, apart from its cell's others", "cell's_gap_eV": {"r²SCAN": 1.07, "HSE06": 2.15, "DD-PBE0": 2.94, "HISS": 3.04, "HSE06, relaxed": 2.22}, "calculated_static_permittivity_in_the_correction": 13.9, "charges": [{"charge": "0", "starting_structures": "54", "it_is": "a peroxide ion", "bonds": ["O–O at 1.482 Å"], "its_anions": [{"atom": "O", "its_metals_(and_how_many_O_each_has)": "Ga at 1.89 Å (5 O), In at 2.25 Å (6 O)", "Bader_charge_e": -0.76}, {"atom": "O", "its_metals_(and_how_many_O_each_has)": "In at 2.29 Å (6 O), In at 2.31 Å (6 O)", "Bader_charge_e": -0.68}], "from_the_chosen_site_Å": 3.2, "film's_change": {"furthest_move": "O by 0.70 Å", "move_over_0.5_Å": "1 O", "bonds_broken": "2 In–O"}, "atoms_within_3.5_Å_xyz": "O -0.12 -0.44 0.58; O 0.12 0.44 -0.58; Ga -0.19 0.82 2.00; In 1.00 -1.17 -1.95; In -1.82 -1.81 0.05; In -1.81 1.59 -1.09; O -0.58 -2.37 -1.49; O -1.98 1.57 1.45; O -2.94 -0.11 -0.44; O 1.81 0.07 2.51; O 0.36 2.55 1.74; O 2.29 -2.28 -0.10; In 1.45 -2.26 1.80; O -0.63 -2.65 1.86; O -0.21 2.73 -1.87; Zn 0.58 3.31 -0.06; O 0.04 0.02 -3.49", "its_own_atoms'_wavenumbers_cm⁻¹": [878, 547, 387, 324, 264, 244], "formation_energy_eV": {"r²SCAN": 0.59, "HSE06": 0.73, "DD-PBE0": 0.72, "HISS": 0.54, "HSE06, relaxed": 0.73}, "to_add_for_a_free_energy_eV": {"against": "0.2 bar of O₂"}}, {"charge": "−1", "starting_structures": "8, of which 7 spread the hole over many atoms", "its_anions": [{"atom": "O", "its_metals_(and_how_many_O_each_has)": "In at 2.26 Å (6 O), In at 2.30 Å (6 O)", "Bader_charge_e": -0.92, "spin": 0.64}], "atoms_with_at_least_0.1_of_the_hole's_spin": [{"atom": "O", "its_metals_(and_how_many_O_each_has)": "In at 2.26 Å (6 O), In at 2.30 Å (6 O)", "Bader_charge_e": -0.92, "spin": 0.64, "is_the_defect's_own_atom": true}, {"atom": "O", "its_metals_(and_how_many_O_each_has)": "Ga at 1.84 Å (5 O), In at 2.20 Å (6 O), In at 2.25 Å (5 O)", "Bader_charge_e": -1.15, "spin": 0.26, "from_the_first_Å": 2.2, "is_the_defect's_own_atom": false}], "from_the_chosen_site_Å": 4.33, "film's_change": {"furthest_move": "O by 1.12 Å", "move_over_0.5_Å": "2 O", "bonds_broken": "3 In–O and 2 Zn–O", "bonds_made": "1 In–O"}, "atoms_within_3.5_Å_xyz": "O 0.00 0.00 0.00; O -0.30 -1.54 1.54; In 0.59 -1.83 -1.18; In -2.14 0.77 -0.38; O -0.65 2.04 -1.23; Zn 0.17 2.50 0.61; Ga -0.49 -0.05 2.60; In 2.76 0.78 -0.32; O -0.38 -0.75 -2.81; Zn 0.24 1.04 -2.74; O -0.13 1.80 2.42; O 2.56 -1.11 -1.29; O -2.35 0.70 2.14; O -0.94 -3.12 -0.80; O 2.08 1.60 -2.14; O -3.25 -0.96 0.26; O 2.09 2.67 0.38; In -2.09 -2.61 0.85", "formation_energy_eV": {"r²SCAN": 0.76, "HSE06": 0.93, "DD-PBE0": 0.58, "HISS": 0.36, "HSE06, relaxed": 0.89}, "of_which_the_images'_correction_in_r²SCAN_eV": 0.1, "the_hole_as_it_relaxed_in_HSE06_directly,_with_that_method's_lengths_and_spins": {"its_anions": [{"atom": "O", "its_metals_(and_how_many_O_each_has)": "Ga at 1.84 Å (4 O), In at 2.20 Å (6 O), In at 2.30 Å (6 O)", "spin": 0.23}], "atoms_with_at_least_0.1_of_the_hole's_spin": [{"atom": "O", "its_metals_(and_how_many_O_each_has)": "Ga at 1.83 Å (4 O), In at 2.21 Å (6 O), In at 2.35 Å (5 O)", "spin": 0.6, "is_the_defect's_own_atom": false}, {"atom": "O", "its_metals_(and_how_many_O_each_has)": "Ga at 1.84 Å (4 O), In at 2.20 Å (6 O), In at 2.30 Å (6 O)", "spin": 0.23, "from_the_first_Å": 2.39, "is_the_defect's_own_atom": true}, {"atom": "O", "its_metals_(and_how_many_O_each_has)": "Ga at 1.85 Å (4 O), Zn at 1.94 Å (4 O), In at 2.09 Å (5 O), In at 2.40 Å (6 O)", "spin": 0.1, "from_the_first_Å": 2.35, "is_the_defect's_own_atom": false}], "from_the_chosen_site_Å": 4.33, "from_the_other_charges'_forms_Å": {"0": 1.4, "−2": 0.1}, "film's_change": {"furthest_move": "O by 1.30 Å", "move_over_0.5_Å": "4 O, 1 Ga and 1 In", "bonds_broken": "4 In–O, 1 Ga–O and 1 Zn–O", "bonds_made": "2 In–O and 1 Zn–O"}, "formation_energy_eV": {"HSE06, relaxed": 1.11}, "notes": ["This is from a second start. From the first, which isn't counted, the hole went to an O 7.4 Å away, where it lies 0.33 eV lower."]}}, {"charge": "−2", "starting_structures": "48", "it_is": "an oxide ion", "its_anions": [{"atom": "O", "its_metals_(and_how_many_O_each_has)": "Ga at 1.83 Å (4 O), In at 2.14 Å (6 O), In at 2.25 Å (6 O)", "Bader_charge_e": -1.32}], "from_the_chosen_site_Å": 4.38, "film's_change": {"furthest_move": "O by 1.67 Å", "move_over_0.5_Å": "5 O, 1 Ga and 1 In", "bonds_broken": "4 In–O, 1 Ga–O and 1 Zn–O", "bonds_made": "2 In–O and 2 Zn–O"}, "atoms_within_3.5_Å_xyz": "O 0.00 0.00 0.00; Ga -0.58 0.07 1.73; In 1.86 0.86 -0.59; In -0.10 -1.77 -1.38; O 1.88 -1.07 -1.71; Zn -0.68 2.67 0.28; O -1.50 -1.47 1.88; O -0.97 1.85 2.05; O -1.59 2.00 -1.43; O 1.23 2.85 0.04; O 3.00 -0.26 0.88; O 1.06 -2.96 0.36; O 1.21 1.67 -2.45; Zn -0.63 1.08 -2.99; O 0.63 -0.14 3.18; O -1.18 -0.73 -2.95; Zn 2.82 -1.92 -0.16; O -1.70 -2.92 -0.84; In -3.28 1.05 -0.64", "its_own_atoms'_wavenumbers_cm⁻¹": [641, 406, 269], "formation_energy_eV": {"r²SCAN": -0.56, "HSE06": -0.74, "DD-PBE0": -1.45, "HISS": -1.86, "HSE06, relaxed": -0.81}, "of_which_the_images'_correction_in_r²SCAN_eV": 0.3, "to_add_for_a_free_energy_eV": {"against": "0.2 bar of O₂"}}], "between_the_charges'_forms_in_r²SCAN_Å": {"0 and −1": 1.1, "0 and −2": 1.5, "−1 and −2": 0.9}, "levels_from_the_conduction_edge_eV": {"(0/−2)": {"r²SCAN": -0.58, "HSE06": -0.74, "DD-PBE0": -1.08, "HISS": -1.2, "HSE06, relaxed": -0.77}, "(0/−1)": {"r²SCAN": 0.16, "HSE06": 0.2, "DD-PBE0": -0.14, "HISS": -0.18, "HSE06, relaxed": 0.17}, "(−1/−2)": {"r²SCAN": -1.32, "HSE06": -1.67, "DD-PBE0": -2.02, "HISS": -2.22, "HSE06, relaxed": -1.71}}, "those_levels_over_the_valence_edge_eV": {"(0/−2)": {"r²SCAN": 0.5, "HSE06": 1.42, "DD-PBE0": 1.85, "HISS": 1.84, "HSE06, relaxed": 1.45}, "(0/−1)": {"r²SCAN": 1.24, "HSE06": 2.35, "DD-PBE0": 2.8, "HISS": 2.86, "HSE06, relaxed": 2.39}, "(−1/−2)": {"r²SCAN": -0.25, "HSE06": 0.48, "DD-PBE0": 0.91, "HISS": 0.82, "HSE06, relaxed": 0.51}}, "correlation_energy_U,_the_second_electron's_level_less_the_first's_eV": {"r²SCAN": -1.48, "HSE06": -1.88, "DD-PBE0": -1.89, "HISS": -2.04, "HSE06, relaxed": -1.87}, "stablest_of_these_charges_at_the_conduction_edge,_before_any_hop": {"r²SCAN": "−2", "HSE06": "−2", "DD-PBE0": "−2", "HISS": "−2", "HSE06, relaxed": "−2"}, "those_methods_agree_on_it": true, "notes": ["At charge −1, r²SCAN's search also reached a form that is 0.48 eV lower, but isn't counted, as it spreads its hole over many atoms.", "In r²SCAN the level (−1/−2) is under the valence edge, so that charge's holes would rather be in the band."], "note_on_the_runs": "A run of rough relaxations has up to four, with the time of all and the steps of the longest.", "run_times": ["rough r²SCAN relaxations of a search, in our DFT code, 40 runs (168 to 169 atoms): 89 to 1,802 s each on 4 vCPUs (AMD EPYC, Intel Xeon).", "relaxations with a learned potential, and not DFT, 2 runs (169 atoms): 6 to 7 s each on one shared H100.", "r²SCAN relaxation and single point, in our DFT code, 5 runs (168 to 169 atoms): 180 to 874 s each on 8 vCPUs (AMD EPYC, Intel Xeon).", "single points in HSE06, DD-PBE0, HISS, with the search for lower states, in our DFT code, 3 runs (169 atoms): 40 to 103 s each on one H100.", "HSE06 relaxation and single point, in our DFT code, 5 runs (169 atoms): 26 to 88 s each on one H100.", "r²SCAN force constants by finite differences, in our DFT code, 3 runs (168 to 169 atoms): 158 to 425 s each on 8 vCPUs (AMD EPYC).", "the molecule O₂ in each method, in our DFT code (2 atoms): 46 s on one H200.", "rough r²SCAN relaxations of a search, in our DFT code (168 atoms): 65 s on 8 vCPUs (AMD EPYC).", "single points in HSE06, DD-PBE0, HISS, with the search for lower states, in our DFT code (168 atoms): 54 s on one H200.", "HSE06 relaxation and single point, in our DFT code (168 atoms): 21 s on one H200.", "single points in r²SCAN, HSE06, DD-PBE0, HISS, with the search for lower states, in our DFT code (168 atoms): 129 s on one H200.", "single points in HSE06, with the search for lower states, in our DFT code (168 atoms): 40 s on one H200."]}